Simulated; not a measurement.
{"formula": "Ba2FePtO6", "space_group": "Fm-3m", "property": "relaxed structure and formation energy", "method": {"name": "r²SCAN+U (U = 2.5 eV on Fe)", "program": "our DFT code", "known_error": "On oxides and halides with a U in our tests, it missed measured formation enthalpies by 0.03 eV per atom and volumes by 1% on average. Its competing phases and elements may have used any of our builds. Put on one zero, their energies agreed within 0.13 meV per atom in nine of ten, but about one magnetic run in fifty ended in another state."}, "notes": ["A learned potential took the relaxation's first steps, and DFT finished it. No distortion of lower symmetry was looked for, except any that an order of spins or orbitals brings, so the crystal may be unstable against one.", "The values with spin–orbit coupling rest on a further run, with no atom moved and the spins started along c. All the others leave it out. In our tests on six compounds, our DFT code and VASP differed by 0.01 eV per atom on average in the coupling's effect on the formation energy.", "The hull is built from a list of measured and predicted phases of these elements, in the same method. Most of those were relaxed by a learned potential and then loosely by DFT, which in a few left the potential's cell as it was.", "The energies of the metals with a U, and of O₂, F₂ and Cl₂, each have a shift that is fitted to measured formation enthalpies.", "The states at the Fermi level are averaged over about 0.1 eV.", "The formation energy is relative to bcc Ba, Fe's fitted energy, fcc Pt and O₂'s fitted energy.", "The magnetic orders were compared without spin–orbit coupling, which is strong on Pt, and can change which is lowest.", "r²SCAN+U can choose the wrong magnetic order, or give one to a crystal that really has none."], "caution": "Some of these results are doubtful; see the notes after them.", "values": {"formation_energy_eV_per_atom": -1.999, "energy_above_hull_meV_per_atom": 18, "band_gap_eV": 0.0, "states_at_fermi_level_per_eV_per_atom": 0.33, "unenhanced_sommerfeld_coefficient_mJ_per_K2_per_mol_of_atoms": 0.78, "density_g_per_cm3": 7.91, "volume_Å3_per_atom": 13.05, "magnetic_order": "ferromagnetic", "kind_of_order_is_decided_in_this_method": true, "net_moment_μB_per_formula_unit": 6.0, "formation_energy_with_spin_orbit_eV_per_atom": -2.015, "band_gap_with_spin_orbit_eV": 0.0, "states_at_fermi_level_with_spin_orbit_per_eV_per_atom": 0.36, "dimensions_of_bonding": 3, "is_polar": false, "nearest_neighbours_Å": {"Pt–O": 2.0, "Fe–O": 2.03, "Ba–O": 2.85}, "neighbours": {"Ba": "12 O at 2.85 Å [BaO₁₂ cuboctahedron]", "Fe": "6 O at 2.03 Å [FeO₆ octahedron]", "Pt": "6 O at 2.00 Å [PtO₆ octahedron]", "O": "1 Pt at 2.00 Å, 1 Fe at 2.03 Å (Pt–O–Fe 180°) and 4 Ba at 2.85 Å"}, "shortest_distances_of_other_pairs_Å": {"Ba–Fe": 3.49, "Ba–Pt": 3.49}, "lowest_mixture_of_other_formulas": [{"formula": "BaFeO3", "space_group": "R3m", "share_of_atoms": 0.5, "formation_energy_eV_per_atom": -2.208}, {"formula": "BaPtO3", "space_group": "P6_3cm", "share_of_atoms": 0.5, "formation_energy_eV_per_atom": -1.827, "structure_is_by_analogy": true}], "energy_above_that_mixture_meV_per_atom": 18}, "structure": {"cell": {"a": 8.051}, "sites": [["Ba", "8c", 0.25, 0.25, 0.25], ["Fe", "4a", 0, 0, 0], ["Pt", "4b", 0.5, 0.5, 0.5], ["O", "24e", 0.2515, 0, 0]], "relaxed_in": "r²SCAN+U (U = 2.5 eV on Fe)", "before_relaxation": {"source": "a calculated one from the Alexandria database", "space_group": "Fm-3m", "cell": {"a": 8.152}, "sites": [["Ba", "8c", 0.25, 0.25, 0.25], ["Fe", "4a", 0, 0, 0], ["Pt", "4b", 0.5, 0.5, 0.5], ["O", "24e", 0.251, 0, 0]]}}, "notes_on_the_results": {"notes": ["Through its 12 O, Ba shares faces with 6 Ba, 4 Fe and 4 Pt, and corners with 12 Ba. Through its 6 O, Fe shares faces with 8 Ba, and corners with 6 Pt. Through its 6 O, Pt shares faces with 8 Ba, and corners with 6 Fe.", "Another structure of this formula, one from Alexandria in space group R-3m, lies 8 meV per atom below the crystal. That structure has a formation energy of −2.007 eV per atom and 13.7 Å³ per atom, and is listed with 20 atoms in its primitive cell. On its own mesh of k-points, that structure's gap is zero in r²SCAN+U (a full calculation may find another magnetic order, and a gap that differs by about 1 eV).", "The Pt ions lie on a symmetry axis and, by a rough count from the net moment, may have their d level partly filled. Uniform strains that split it led to no clearly lower state, but no run started from a Jahn–Teller distortion that alternates from ion to ion. So r²SCAN+U could have missed a gap that needs such a distortion, or an order of the orbitals or charges.", "Occupations of the d shells' natural orbitals, out of 1 for each spin, with U = 2.5 eV on Fe: Fe, majority 1.00 × 3, 0.98 × 2 and minority 0.20 × 2, 0.16 × 3.", "The electrons with a U may settle in several states, and this is the lowest that a search found in this cell.", "The crystal comes out as a metal with its U, which suits insulators: a U favours moments, and an order of charges or orbitals that would open a gap can be missed."]}, "run_times": {"relaxation_and_ground_state": ["The learned potential PET-OMat, first guess at the structure, which DFT may not use (10 atoms): 9 s on 4 vCPUs (AMD EPYC).", "Our DFT code, r²SCAN+U single point, 18 runs: from 3 s (10 atoms, 5×5×5 k-mesh, light settings) to 23 s (20 atoms, 108 k-points, spin-polarised, light settings) on 4 vCPUs (AMD EPYC), summing to 3.3 min.", "Our DFT code, r²SCAN+U single point, 3 runs (40 atoms, spin-polarised): from 16 s (54 k-points, light settings) to 79 s (216 k-points) on 16 vCPUs (AMD EPYC), summing to 2.0 min.", "Our DFT code, r²SCAN+U search for the lowest filling of the orbitals, 2 runs (10 atoms, 3×3×3 k-mesh, spin-polarised, light settings): 5 to 8 s each on 4 vCPUs (AMD EPYC).", "Our DFT code, r²SCAN+U relaxation, 5 runs (spin-polarised): from 7 s (10 atoms, 7×7×7 k-mesh, 4 steps) to 47 s (40 atoms, 80 k-points, 4 steps) on 16 vCPUs (AMD EPYC), summing to 2.5 min.", "Our DFT code, r²SCAN+U single point, 5 runs (10 atoms, 5×5×5 k-mesh, spin-polarised, light settings): 7 to 18 s each on 4 vCPUs (AMD EPYC), summing to 53 s.", "Our DFT code, r²SCAN+U single point (40 atoms, 54 k-points, spin-polarised, light settings): 32 s on 16 vCPUs (AMD EPYC).", "Our DFT code, r²SCAN+U single point with band energies (10 atoms, 864 k-points, bands at 72 k-points, spin-polarised): 11 s on 16 vCPUs (AMD EPYC).", "Our DFT code, r²SCAN+U single point with band energies (10 atoms, 864 k-points, bands at 3 k-points, spin-polarised): 21 s on 4 vCPUs (AMD EPYC).", "Our DFT code, r²SCAN+U single point with density of states (10 atoms, 5×5×5 k-mesh, 10×10×10 k-mesh for the density of states, spin-polarised): 15 s on 4 vCPUs (AMD EPYC).", "Our DFT code, r²SCAN+U+SOC single point with density of states (10 atoms, 5×5×5 k-mesh, 10×10×10 k-mesh for the density of states): 20 s on 16 vCPUs (AMD EPYC).", "Together these used 1.8 vCPU-hours."]}}